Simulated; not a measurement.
{"formula": "Sc2GeSe", "space_group": "Pmmn", "property": "relaxed structure and formation energy", "method": {"name": "r²SCAN", "program": "dft", "known_error": "On compounds other than oxides and halides in our tests, it missed measured formation enthalpies by 0.06 eV per atom and volumes by 1.6% on average. Its competing phases and elements may have used any of our builds. Put on one zero, their energies agreed within 0.13 meV per atom in nine of ten, but about one magnetic run in fifty ended in another state."}, "notes": ["A learned potential took the relaxation's first steps, and DFT finished it. No distortion of lower symmetry was looked for, except any that an order of spins or orbitals brings, so the crystal may be unstable against one.", "The hull is built from a list of measured and predicted phases of these elements, in the same method. Most of those were relaxed by a learned potential and then loosely by DFT, which in a few left the potential's cell as it was.", "In our tests the cohesive energies of 22 transition metals missed by 0.4 eV per atom on average, and a compound carries its elements' errors in proportion.", "The states at the Fermi level are averaged over about 0.1 eV.", "A label such as Sc1 counts that element's sites, in the structure's order.", "The formation energy is relative to hcp Sc (ferromagnetic in r²SCAN, unlike the real metal; the moments lower that metal by about 40 meV per Sc atom), diamond Ge and trigonal Se."], "caution": "Some of these results are doubtful; see the notes after them.", "values": {"formation_energy_eV_per_atom": -1.418, "energy_above_hull_meV_per_atom": 8, "cohesive_energy_eV_per_atom": 5.03, "band_gap_eV": 0.0, "states_at_fermi_level_per_eV_per_atom": 0.15, "unenhanced_sommerfeld_coefficient_mJ_per_K2_per_mol_of_atoms": 0.34, "density_g_per_cm3": 4.8, "volume_Å3_per_atom": 20.87, "magnetic_order": "none", "dimensions_of_bonding": 3, "is_polar": false, "nearest_neighbours_Å": {"Sc–Ge": 2.67, "Sc–Se": 2.75}, "neighbours": {"Sc1": "4 Ge (2 at 2.73 and 2 at 2.75 Å) and 2 Se at 2.83 Å", "Sc2": "2 Ge at 2.67 Å and 4 Se (2 at 2.75 and 2 at 2.81 Å)", "Ge": "6 Sc (2 at 2.67, 2 at 2.73 and 2 at 2.75 Å) [octahedron]", "Se": "6 Sc (2 at 2.75, 2 at 2.81 and 2 at 2.83 Å) [SeSc₆ octahedron, angles 86 to 93°]"}, "shortest_distances_of_other_pairs_Å": {"Sc–Sc": 3.77, "Ge–Ge": 3.87}, "lowest_mixture_of_other_formulas": [{"formula": "Sc3GeSe2", "space_group": "Immm", "share_of_atoms": 0.75, "formation_energy_eV_per_atom": -1.603, "structure_is_from": "OQMD"}, {"formula": "ScGe", "space_group": "Cmcm", "share_of_atoms": 0.25, "formation_energy_eV_per_atom": -0.895, "structure_is_from": "the Materials Project"}], "energy_above_that_mixture_meV_per_atom": 8}, "structure": {"origin_choice": 2, "cell": {"a": 3.866, "b": 5.493, "c": 7.861}, "sites": [["Sc", "2a", 0.25, 0.25, 0.1189], ["Sc", "2a", 0.25, 0.25, 0.6398], ["Ge", "2b", 0.25, 0.75, 0.1255], ["Se", "2b", 0.25, 0.75, 0.619]], "relaxed_in": "r²SCAN", "before_relaxation": {"source": "a calculated one from the Alexandria database", "space_group": "Pmmn", "origin_choice": 2, "cell": {"a": 3.857, "b": 5.5, "c": 7.888}, "sites": [["Sc", "2a", 0.25, 0.25, 0.1218], ["Sc", "2a", 0.25, 0.25, 0.6376], ["Ge", "2b", 0.25, 0.75, 0.1244], ["Se", "2b", 0.25, 0.75, 0.6193]]}}, "notes_on_the_results": {"notes": ["Through its 2 Se, Sc1 shares an edge with 1 Sc, and corners with 8 Sc (Sc–Se–Sc 86 to 180°). Through its 4 Se, Sc2 shares edges with 5 Sc, and corners with 10 Sc (Sc–Se–Sc 87 to 180°). That count leaves out Ge.", "Another structure of this formula, one from Alexandria in space group R-3m, lies 7 meV per atom below the crystal. That structure has a formation energy of −1.424 eV per atom and 20.9 Å³ per atom, and is listed with 4 atoms in its primitive cell. On its own mesh of k-points, that structure's gap is zero in r²SCAN.", "No lower state came from starting with parallel spins.", "Its electrons could fill whole bands, but these overlap the next by at least 0.76 eV."]}, "run_times": {"relaxation_and_ground_state": ["The learned potential PET-MAD, first guess at the structure, which DFT may not use (8 atoms): 9 s on 4 vCPUs (Intel Xeon).", "r²SCAN single point, 5 runs (8 atoms): from 10 s (48 k-points, spin-polarised) to 20 s (560 k-points) on 4 vCPUs (AMD EPYC), summing to 75 s.", "r²SCAN relaxation (8 atoms, 240 k-points, 5 steps): 10 s on 16 vCPUs (AMD EPYC).", "r²SCAN single point with band energies (8 atoms, 280 k-points, bands at 250 k-points): 10 s on 16 vCPUs (AMD EPYC).", "Together these used 11 vCPU-minutes."]}}